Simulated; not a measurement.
{"formula": "Pb2CoPuO6", "space_group": "C2/m", "property": "band gap", "method": {"name": "HSE06, without phonons or spin–orbit coupling", "program": "dft", "known_error": "We have no test on such magnets, and in our tests on four magnetic dioxides of actinides HSE06 missed the measured gap by 0.3 eV on average."}, "notes": ["The least direct gap is taken within one spin.", "Spin–orbit coupling, which is left out, may narrow this gap.", "In our tests on 186 insulators with lead, it took 0.3 eV off the gap in the median, and up to 1.4.", "Coordinates of k are in the reciprocal axes of the conventional cell.", "The remaining notes are on the crystal's structure and ground state.", "A partly filled 5f shell has several states in r²SCAN, and a calculation can end in one that is up to 0.1 eV per atom above the lowest, with another gap and another ranking of the magnetic orders.", "r²SCAN puts the filled 5f levels of plutonium too high and the empty ones too low, so the real gap may be much wider than r²SCAN's, as it was by 1.5 to 2 eV in our tests of three dioxides.", "r²SCAN+U can choose the wrong magnetic order, or give one to a crystal that really has none."], "caution": "The crystal's structure or ground state is in some doubt; see the notes after the results.", "values": {"band_gap_eV": 1.76, "gap_type": "between opposite spins", "valence_top_at": "zone-boundary point k = (1, 0, −0.5)", "conduction_bottom_at": "zone-boundary point k = (0.5, 0.5, 0)", "least_direct_gap_eV": 1.95, "least_direct_gap_at": "zone-boundary point k = (0.5, 0.5, −0.5)", "band_gap_with_spin_orbit_eV": null, "sizes_of_the_largest_moments_within_atomic_spheres_μB": {"Co": 2.58, "Pu": 2.16, "O": 0.14}}, "structure": {"cell": {"a": 9.872, "b": 5.806, "c": 5.988, "beta": 125.38}, "sites": [["Pb", "4i", 0.2554, 0, 0.7971], ["Co", "2a", 0, 0, 0], ["Pu", "2d", 0, 0.5, 0.5], ["O", "4i", 0.2653, 0, 0.331], ["O", "8j", 0.0527, 0.2462, 0.8077]], "relaxed_in": "r²SCAN+U (U = 2.3 eV on Co)", "starting_structure": "a calculated one from the Alexandria database"}, "ground_state": {"method": "r²SCAN+U", "program": "dft", "energy_above_hull_meV_per_atom": 99, "band_gap_eV": 0.77, "band_gap_with_spin_orbit_eV": 0.75, "magnetic_order": "ferromagnetic"}, "notes_on_the_results": {"notes": ["The valence top is in the minority spin, and the conduction bottom in the other.", "HSE06 with spin–orbit coupling isn't set up here for magnets. The change that the coupling makes in r²SCAN+U would leave a gap of 1.74 eV, but what it does to this partly filled shell there needn't hold in HSE06.", "The remaining notes are on the crystal's structure and ground state.", "The ground state's moments on plutonium are the spins alone, without the orbital moments that spin–orbit coupling brings. The real moments on plutonium, and their order, may be quite different, or they may vanish."]}, "run_times": {"this_property": ["HSE06 single point with band energies, 2 runs (10 atoms, 60 k-points, bands at 5 k-points, spin-polarised): 5.3 to 6.4 min each on 16 vCPUs (Intel Xeon).", "PBEsol+U single point, 2 runs (10 atoms, 16 k-points, spin-polarised): 12 to 68 s each on 4 vCPUs (Intel Xeon).", "PBEsol+U search for the lowest filling of the orbitals (10 atoms, 16 k-points, spin-polarised, light settings): 95 s on 4 vCPUs (Intel Xeon).", "Together these used 3.3 vCPU-hours."]}}